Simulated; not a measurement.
{"formula": "Mo3Si", "space_group": "Pm-3n", "property": "relaxed structure and ground state", "method": {"name": "rev-vdW-DF2", "program": "VASP 6.6.1", "in_general": "The crystal is relaxed with density functional theory in VASP, a plane-wave PAW code, using rev-vdW-DF2, a nonlocal van der Waals functional, with spin. DFT starts from a learned potential's guess (PET-MAD or PET-OMat) where that lies near the starting structure, and from the starting structure too where the guess goes far. A few collinear magnetic orders are tried wherever a moment survives, and the relaxation keeps the starting symmetry unless such an order lowers it. All this is at 0 K, for perfectly ordered crystals, without zero-point energy, spin–orbit coupling or a Hubbard U. VASP gives the energies, forces and stresses, and our own optimiser moves the atoms and the cell, with the stress corrected for the finite cutoff."}, "values": {"volume_Å3_per_atom": 14.62, "density_g_per_cm3": 8.97, "formation_energy_eV_per_atom": -0.304, "band_gap_eV": 0.0, "magnetic_order": "none"}, "structure": {"cell": {"a": 4.89}, "sites": [["Mo", "6c", 0.25, 0, 0.5], ["Si", "2a", 0, 0, 0]], "relaxed_in": "rev-vdW-DF2", "starting_structure": "a measured one from the Crystallography Open Database", "before_relaxation": {"space_group": "Pm-3n", "cell": {"a": 4.889}, "sites": [["Mo", "6c", 0.25, 0, 0.5], ["Si", "2a", 0, 0, 0]]}}, "measured": ["Measured at an unlisted temperature: a = 4.889 Å (Dopovidi Akademii Nauk Ukrains'koi RSR, Seriya A: Fiziko-Tekhnichni ta Matematichni Nauki, page 553, 1970; COD 1539541). The relaxed volume is 0.1% larger."], "notes_on_the_results": {"notes": ["Relaxed Mo₃Si: space group Pm-3n, 8 atoms in the primitive cell, 14.62 Å³ per atom, 8.97 g/cm³", "Neighbours: Mo has 10 Mo (2 at 2.45 and 8 at 2.99 Å) and 4 Si at 2.73 Å. Si has 12 Mo at 2.73 Å [icosahedron].", "Formation energy: −0.304 eV per atom, from bcc Mo (space group Im-3m) and Si (space group Fd-3m).", "Magnetism: no moments. No lower state came from starting with parallel spins.", "Band gap (rev-vdW-DF2): none, so it is a metal. The density of states at the Fermi level, averaged over about 0.1 eV, is 0.44 per eV per atom."]}, "run_times": {"this_calculation": ["VASP, rev-vdW-DF2 single point, 4 runs (8 atoms): from 18 s (256 k-points, light settings) to 43 s (500 k-points) on 16 vCPUs, summing to 2.2 min.", "The learned potential PET-OMat, finite-difference Hessian to precondition DFT's relaxation (8 atoms): 10 s on 4 vCPUs (AMD EPYC).", "VASP, rev-vdW-DF2 relaxation (8 atoms, 256 k-points, 3 steps): 95 s on 16 vCPUs (AMD EPYC).", "VASP, rev-vdW-DF2 single point with band energies (8 atoms, 500 k-points, bands at 72 k-points): 60 s on 16 vCPUs (Intel Xeon).", "Together these used 78 vCPU-minutes."]}}